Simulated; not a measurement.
{"property": "hyperfine couplings of a paramagnetic defect, as ESR and ENDOR would see them", "host": "α-Al₂O₃", "formula": "Al2O3", "defect": "Re on a site of Al", "symbol": "Re_Al", "charge": 1, "spin_S": "3/2", "method": "Every coupling is calculated by DFT, and not measured, in the plane-wave PAW program VASP 6.6.1 (a patched build), with the tensors as in Szász, Hornos, Marsman and Gali (Phys. Rev. B 88, 075202). Each is under its method's name: the screened hybrid HSE06; DD-PBE0, an unscreened hybrid with a share of 1/ε∞ = 0.322 of exact exchange (with ε∞ from r²SCAN in our DFT code); the meta-GGA r²SCAN; or the GGA PBEsol. With less exact exchange a trapped carrier tends to spread further. The cell has 190 sites, on r²SCAN's lattice from our DFT code, with the Γ point alone, a cutoff of 400 eV and the PAW files Al_GW, O and Re_pv. The starting structure and the spin came from an earlier search over sites, shapes and spins, in r²SCAN and HSE06 in our DFT code. HSE06 relaxed it at that spin, aiming at forces under 0.05 eV/Å. Each method was then made self-consistent at that one structure and spin, from HSE06's orbitals. The contact term includes VASP's perturbative term for the core's polarisation at O and Re, which VASP finds with a GGA's potential in every method. It leaves out the frozen core's polarisation at Al. No quadrupole coupling is given for Re, as the field gradient there depends too much on the PAW file or on spin–orbit coupling. No zero-field splitting is given, since this method can't give one for spins on heavier atoms or on separate anions. The calculation is scalar-relativistic, with no spin–orbit coupling, and so has no g shift and no orbital term. It has no vibrations either. Nuclear spins, moments and abundances are from EasySpin's table, after Stone (IAEA INDC(NDS)-0658 and 0650).", "lab_check": "For transition-metal guests' own nuclei, the method missed its check against 28 measured couplings: HSE06's median error in a coupling's size was 39%, with 8 within 30%. DD-PBE0's was 39%, r²SCAN's 51% and PBEsol's 48%. Even the 16 d³ and d⁵ ions of V to Fe, which have little orbital moment, were all too small in size in HSE06, by 30 to 57%. The 5 d⁷ and d⁸ ions of Co, Ni and Cu, whose orbital term is left out, were all too large, by 15 to 216%. For nuclei other than transition-metal guests' own, the method passed its check against 73 measured couplings of 45 centres: HSE06's median error in a coupling's size was 7%, with 65 within 30%. DD-PBE0's was 7%, r²SCAN's 10% and PBEsol's 19%. HSE06's median error in 16 measured quadrupole couplings' sizes was 8%, and 58 of 71 centres had the point group of their source's model. Signs weren't checked, and many of the measured values were read from abstracts or from others' tables. Another 8 measured centres have no finished calculation.", "known_error": "In tests in HSE06 on a few centres, the largest coupling of the atom with the most spin changed by up to 7% in a cell twice as large (5 centres, in SiC, AlN, Si₃N₄ and HfO₂), by up to 3% with a higher cutoff and finer grids (9 centres), and by under 1% when relaxed further (10). In the first two of those tests, weaker couplings changed by up to 11% and 6%. All of those were at the Γ point. For five more centres in smaller cells of InGaZnO₄, In₂O₃ and ZnO, three of them at a mean-value point, the higher cutoff and finer grids changed none by over 4%. In narrower gaps the spin reaches further, and the errors are larger: for Se⁺ in Si, in PBEsol, 512 sites on a mesh changed the nearest Si's coupling by about 20%, and a weaker one by over a factor of two. Each PAW file was tested on a few small radicals or free ions, against all-electron X2C in PySCF in the same functional, with the coupling's operator by our own code. Each isotope below has VASP's error in a for the worst test with s-like spin, and for the worst with pure p or d spin, whose a comes from polarisation alone, where there was such a test. Those errors are percentages of the all-electron HSE06 value, and a positive one lies on the side away from zero. With p or d spin, much of r²SCAN's and PBEsol's difference from HSE06 in a is this error in the core's treatment, so b and the atoms' spins compare the functionals more fairly. The field gradients weren't tested in that way. Quadrupole couplings of B, Zn, Ga, Ge and In may be somewhat off. Searching 47 defects again, with three times the random moves, found a state that was over 0.1 eV lower at 5 of their 154 stable charges (3%), all in oxides.", "definitions": "Couplings are for H = S·A·I, with the state's whole spin S, and include the sign of the isotope's magnetic moment. The isotropic part a is the contact term. The axial part b is half of the dipolar principal value of largest size, so an axial tensor has a + 2b along its axis and a − b across it. At g = 2, 28.0 MHz splits a line by 1 mT. Vzz is the electric field gradient's principal value of largest size, and η is |Vxx − Vyy|/|Vzz|. In the methods other than HSE06, b and Vzz are from the principal values whose axes lie nearest to HSE06's. An atom's spin is the net spin, in electrons, of all the space that is nearer to it than to any other atom, so a vacancy's is shared among its neighbours. The parts by angular momentum are those within its PAW sphere, which misses much of a diffuse orbital and can take in some of a neighbour's. Places are in Å from the defect's middle. They and the axes are in the Cartesian frame of the primitive cell below. A small v is a vacancy.", "notes": ["Spin lies in the d shell of Re. Except in high-spin d⁵ and octahedral d³, the missing orbital term can change its couplings by up to a factor of three, or even their sign.", "No a is given for Re. ", "Re's b may be too large, through its PAW file.", "The quadrupole coupling of Al may be somewhat too small, through its PAW file."], "structure_in_HSE06": {"in_words": "One Re lies on a 6-fold site of Al, with 6 O at 1.98 to 2.02 Å.", "atoms_as_element_x_y_z_spin": ["Re 0.00 0.00 0.00 2.27", "O -0.79 1.57 0.91 0.13", "O 1.75 -0.10 0.91 0.13", "O -0.97 -1.47 0.91 0.13", "O -1.52 -0.03 -1.34 0.08", "O 0.78 -1.30 -1.34 0.08", "O 0.73 1.33 -1.34 0.08"]}, "spin_on_all_atoms_by_element": {"HSE06": {"Al": 0.06, "O": 0.68, "Re": 2.27}, "DD-PBE0": {"Al": 0.05, "O": 0.65, "Re": 2.29}, "r²SCAN": {"Al": 0.06, "O": 0.72, "Re": 2.22}, "PBEsol": {"Al": 0.08, "O": 0.8, "Re": 2.12}}, "isotopes": {"¹⁸⁷Re": {"I": "5/2", "γ/2π_MHz/T": 9.817, "Q_barn": 2.07, "natural_abundance_percent": 62.6, "tests_on_radicals": {"with pure d spin": {"all_electron_a_in_HSE06_MHz": -1908, "VASP's_error_percent": {"HSE06": -3, "r²SCAN": 2, "PBEsol": 18}}}}, "²⁷Al": {"I": "5/2", "γ/2π_MHz/T": 11.103, "Q_barn": 0.1466, "natural_abundance_percent": 100.0, "tests_on_radicals": {"with s-like spin": {"all_electron_a_in_HSE06_MHz": 640, "VASP's_error_percent": {"HSE06": -1, "r²SCAN": -5, "PBEsol": 0}}, "with pure p spin": {"all_electron_a_in_HSE06_MHz": -118, "VASP's_error_percent": {"HSE06": 4, "r²SCAN": 11, "PBEsol": -4}}, "VASP's_error_in_b_in_HSE06_percent": 0}}, "¹⁷O": {"I": "5/2", "γ/2π_MHz/T": -5.774, "Q_barn": -0.0256, "natural_abundance_percent": 0.038, "tests_on_radicals": {"with s-like spin": {"all_electron_a_in_HSE06_MHz": -275, "VASP's_error_percent": {"HSE06": 3, "r²SCAN": 15, "PBEsol": 6}}, "with pure p spin": {"all_electron_a_in_HSE06_MHz": -58.8, "VASP's_error_percent": {"HSE06": 5, "r²SCAN": 69, "PBEsol": 19}}, "VASP's_error_in_b_in_HSE06_percent": 2}}}, "about_the_shells": "No symmetry was imposed on the runs. The approximate point group has those of the crystal's operations that keep the nearby atoms within 0.07 Å (0.2 Å in a flexible network, if its bonds match), and the main spins and their couplings within 15%, in HSE06 or on a mesh if one was run. Spins and tensors are averaged over it, since the supercell and its k-point often have less symmetry than the defect. Where they split like nuclei by more than that, the group found is too low. A shell is the nuclei of one element that lie about as far from the defect's middle and whose principal values match within about 5% of the largest, by symmetry or by chance. Its values are their mean, and its place, neighbours and axis are those of one of them. Only the defect's own atoms, those with the most spin and the most strongly coupled are given, and none that lies nearly as close to the defect's image in the next cell. The values are for one frozen structure, whose spin can be gathered on fewer atoms than ESR finds. A real centre that hops or tunnels between like distortions shows their average, and one on another of the host's sites may differ.", "approximate_point_group": "C3", "shells": [{"nucleus": "¹⁸⁷Re", "count": 1, "role": "the defect's own and the one with the most spin in HSE06", "place_Å": "0.00 0.00 0.00", "neighbours": "6 O at 1.98 to 2.02 Å", "spin_on_each_atom": {"HSE06": 2.267, "DD-PBE0": 2.293, "r²SCAN": 2.218, "PBEsol": 2.121}, "spin_in_its_sphere_in_HSE06": {"s": 0.023, "p": 0.027, "d": 2.336}, "axial_b_MHz": {"HSE06": 4.19, "DD-PBE0": 4.15, "r²SCAN": 3.27, "PBEsol": 4.07}, "axis_of_b_in_HSE06": "0.00 0.00 1.00"}, {"nucleus": "²⁷Al", "count": 3, "place_Å": "-2.43 1.38 1.75", "from_the_nearest_atom_with_the_most_spin_Å": 3.3, "neighbours": "6 O at 1.85 to 1.97 Å", "spin_on_each_atom": {"HSE06": 0.005, "DD-PBE0": 0.005, "r²SCAN": 0.005, "PBEsol": 0.007}, "spin_in_its_sphere_in_HSE06": {"s": 0.002, "p": 0.002, "d": 0.001}, "isotropic_a_MHz": {"HSE06": 5.52, "DD-PBE0": 5.23, "r²SCAN": 5.93, "PBEsol": 7.0}, "axial_b_MHz": {"HSE06": 0.78, "DD-PBE0": 0.77, "r²SCAN": 0.79, "PBEsol": 0.83}, "principal_values_in_HSE06_MHz": [7.09, 4.82, 4.66], "axis_of_b_in_HSE06": "0.83 -0.20 -0.52", "quadrupole_coupling_eQVzz/h_MHz": {"HSE06": 1.78, "DD-PBE0": 1.81, "r²SCAN": 1.69, "PBEsol": 1.68}, "η_in_HSE06": 0.07}, {"nucleus": "²⁷Al", "count": 3, "place_Å": "0.00 2.84 -0.45", "from_the_nearest_atom_with_the_most_spin_Å": 2.87, "neighbours": "6 O at 1.82 to 2.01 Å", "spin_on_each_atom": {"HSE06": 0.004, "DD-PBE0": 0.003, "r²SCAN": 0.004, "PBEsol": 0.006}, "spin_in_its_sphere_in_HSE06": {"s": 0.002, "d": 0.001}, "isotropic_a_MHz": {"HSE06": 5.33, "DD-PBE0": 4.96, "r²SCAN": 5.62, "PBEsol": 7.28}, "axial_b_MHz": {"HSE06": 0.78, "DD-PBE0": 0.78, "r²SCAN": 0.76, "PBEsol": 0.8}, "principal_values_in_HSE06_MHz": [6.89, 4.61, 4.49], "axis_of_b_in_HSE06": "-0.01 0.99 -0.15", "quadrupole_coupling_eQVzz/h_MHz": {"HSE06": -2.71, "DD-PBE0": -2.74, "r²SCAN": -2.59, "PBEsol": -2.61}, "η_in_HSE06": 0.13}, {"nucleus": "¹⁷O", "count": 3, "place_Å": "-0.79 1.57 0.91", "from_the_nearest_atom_with_the_most_spin_Å": 1.98, "neighbours": "3 Al at 1.86 to 2.01 Å and 1 Re at 1.98 Å", "spin_on_each_atom": {"HSE06": 0.129, "DD-PBE0": 0.126, "r²SCAN": 0.137, "PBEsol": 0.148}, "spin_in_its_sphere_in_HSE06": {"s": 0.001, "p": 0.058}, "isotropic_a_MHz": {"HSE06": -1.72, "DD-PBE0": -1.92, "r²SCAN": -6.22, "PBEsol": -0.53}, "core's_part_of_a_in_HSE06_MHz": 3.59, "axial_b_MHz": {"HSE06": 3.29, "DD-PBE0": 3.25, "r²SCAN": 3.09, "PBEsol": 3.34}, "principal_values_in_HSE06_MHz": [-6.41, 4.87, -3.6], "axis_of_b_in_HSE06": "-0.37 0.90 0.22", "quadrupole_coupling_eQVzz/h_MHz": {"HSE06": 2.79, "DD-PBE0": 2.81, "r²SCAN": 2.68, "PBEsol": 2.53}, "η_in_HSE06": 0.94}, {"nucleus": "²⁷Al", "count": 3, "place_Å": "-0.01 2.77 2.23", "from_the_nearest_atom_with_the_most_spin_Å": 3.56, "neighbours": "6 O at 1.84 to 1.99 Å", "spin_on_each_atom": {"HSE06": 0.005, "DD-PBE0": 0.005, "r²SCAN": 0.005, "PBEsol": 0.006}, "spin_in_its_sphere_in_HSE06": {"s": 0.001, "p": 0.002, "d": 0.001}, "isotropic_a_MHz": {"HSE06": 4.48, "DD-PBE0": 4.19, "r²SCAN": 4.9, "PBEsol": 6.02}, "axial_b_MHz": {"HSE06": 0.74, "DD-PBE0": 0.73, "r²SCAN": 0.76, "PBEsol": 0.8}, "principal_values_in_HSE06_MHz": [5.97, 3.78, 3.7], "axis_of_b_in_HSE06": "0.17 0.75 0.63", "quadrupole_coupling_eQVzz/h_MHz": {"HSE06": 2.8, "DD-PBE0": 2.84, "r²SCAN": 2.66, "PBEsol": 2.66}, "η_in_HSE06": 0.69}, {"nucleus": "¹⁷O", "count": 3, "place_Å": "-1.52 -0.03 -1.34", "from_the_nearest_atom_with_the_most_spin_Å": 2.02, "neighbours": "3 Al at 1.88 to 2.07 Å and 1 Re at 2.02 Å", "spin_on_each_atom": {"HSE06": 0.081, "DD-PBE0": 0.079, "r²SCAN": 0.086, "PBEsol": 0.093}, "spin_in_its_sphere_in_HSE06": {"p": 0.031}, "isotropic_a_MHz": {"HSE06": -1.42, "DD-PBE0": -1.43, "r²SCAN": -4.6, "PBEsol": -0.99}, "core's_part_of_a_in_HSE06_MHz": 1.96, "axial_b_MHz": {"HSE06": 2.23, "DD-PBE0": 2.21, "r²SCAN": 2.0, "PBEsol": 2.18}, "principal_values_in_HSE06_MHz": [-5.01, 3.04, -2.29], "axis_of_b_in_HSE06": "0.49 0.12 0.86", "quadrupole_coupling_eQVzz/h_MHz": {"HSE06": 2.85, "DD-PBE0": 2.86, "r²SCAN": 2.73, "PBEsol": 2.63}, "η_in_HSE06": 0.65}, {"nucleus": "²⁷Al", "count": 3, "place_Å": "-2.41 1.40 -2.16", "from_the_nearest_atom_with_the_most_spin_Å": 3.53, "neighbours": "6 O at 1.85 to 1.98 Å", "spin_on_each_atom": {"HSE06": 0.004, "DD-PBE0": 0.004, "r²SCAN": 0.004, "PBEsol": 0.005}, "spin_in_its_sphere_in_HSE06": {"s": 0.001, "p": 0.002, "d": 0.001}, "isotropic_a_MHz": {"HSE06": 3.44, "DD-PBE0": 3.23, "r²SCAN": 3.8, "PBEsol": 4.55}, "axial_b_MHz": {"HSE06": 0.63, "DD-PBE0": 0.63, "r²SCAN": 0.64, "PBEsol": 0.67}, "principal_values_in_HSE06_MHz": [4.71, 2.85, 2.77], "axis_of_b_in_HSE06": "0.61 -0.51 0.60", "quadrupole_coupling_eQVzz/h_MHz": {"HSE06": -1.44, "DD-PBE0": -1.47, "r²SCAN": -1.37, "PBEsol": -1.36}, "η_in_HSE06": 0.94}, {"nucleus": "¹⁷O", "count": 3, "place_Å": "-0.93 1.38 -3.47", "from_the_nearest_atom_with_the_most_spin_Å": 3.85, "neighbours": "4 Al at 1.82 to 1.98 Å", "spin_on_each_atom": {"HSE06": 0.003, "DD-PBE0": 0.003, "r²SCAN": 0.003, "PBEsol": 0.004}, "spin_in_its_sphere_in_HSE06": {"p": 0.002}, "isotropic_a_MHz": {"HSE06": -1.14, "DD-PBE0": -1.09, "r²SCAN": -1.25, "PBEsol": -1.42}, "core's_part_of_a_in_HSE06_MHz": 0.11, "axial_b_MHz": {"HSE06": -0.33, "DD-PBE0": -0.32, "r²SCAN": -0.34, "PBEsol": -0.38}, "principal_values_in_HSE06_MHz": [-1.79, -0.84, -0.79], "axis_of_b_in_HSE06": "0.20 -0.30 0.93", "quadrupole_coupling_eQVzz/h_MHz": {"HSE06": 2.29, "DD-PBE0": 2.29, "r²SCAN": 2.17, "PBEsol": 2.14}, "η_in_HSE06": 0.44}], "agreement_between_methods": {"about": "Each is against HSE06. The overlap is 1 − Σ|s − s′|/Σ(|s| + |s′|) over all atoms, and is 1 where their spins are the same. The counts and the mean are over the shells above that have a principal value of 5 MHz or more in HSE06, and the mean is of the changes' sizes, in the principal value whose axis lies nearest to that of HSE06's largest.", "DD-PBE0": {"overlap_of_the_atoms'_spins": 0.99, "shells_with_the_same_sign_of_a": "5 of 5", "same_strongest_shell": true, "mean_change_in_the_largest_principal_value_percent": 4}, "r²SCAN": {"overlap_of_the_atoms'_spins": 0.98, "shells_with_the_same_sign_of_a": "5 of 5", "same_strongest_shell": false, "mean_change_in_the_largest_principal_value_percent": 29}, "PBEsol": {"overlap_of_the_atoms'_spins": 0.95, "shells_with_the_same_sign_of_a": "5 of 5", "same_strongest_shell": false, "mean_change_in_the_largest_principal_value_percent": 20}}, "host_crystal": {"space_group": "R-3c", "primitive_cell_Å": ["-4.7596 0.0000 0.0000", "2.3798 -4.1219 0.0000", "-2.3798 1.3740 4.3321"], "supercell_matrix": [[-2, -3, -1], [0, 2, -1], [3, 0, -1]], "nearest_image_Å": 12.7}, "run_times": ["a rough start in PBEsol or PBEsol+U, an HSE06 relaxation, and the couplings in HSE06 and then in the three other methods, in VASP (190 atoms): 5,309 s on 16 vCPUs (AMD EPYC)."]}